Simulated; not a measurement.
{"formula": "Li2GdYF8", "space_group": "I-4", "property": "Bader charges", "method": {"name": "r²SCAN, with Bader's analysis of the density", "program": "our DFT code", "known_error": "In our tests on over 100 crystals, our DFT code's and VASP's mean charges of an element differed by 0.01 e in the median, and by about 0.3 e at most, in perchlorates, where our DFT code's match a calculation with all the electrons."}, "notes": ["A Bader charge is not an oxidation state: in a salt it's usually smaller, and in an alloy it also counts how the atoms share the space.", "Our own script averages the atoms' charges, and gives any maximum of the density on a bond between two like atoms of a non-metal or metalloid to those atoms.", "The remaining notes are on the crystal's structure and ground state.", "The gap of a halide in r²SCAN is typically 25 to 35% too narrow, by our tests.", "r²SCAN can choose the wrong magnetic order, or give one to a crystal that really has none."], "caution": "The crystal's structure or ground state is in some doubt; see the notes after the results.", "values": {"mean_charges_e": {"Li": 0.92, "Gd": 2.36, "Y": 2.41, "F": -0.83}, "mean_basin_volumes_Å3": {"Li": 3.1, "Gd": 13.5, "Y": 11.6, "F": 14.3}}, "structure": {"cell": {"a": 5.183, "c": 10.843}, "sites": [["Li", "2a", 0, 0, 0], ["Li", "2c", 0, 0.5, 0.25], ["Gd", "2b", 0, 0, 0.5], ["Y", "2d", 0, 0.5, 0.75], ["F", "8g", 0.1587, 0.2795, 0.9179], ["F", "8g", 0.1653, 0.7795, 0.3292]], "relaxed_in": "r²SCAN", "starting_structure": "a calculated one from the Alexandria database"}, "ground_state": {"method": "r²SCAN", "program": "our DFT code", "energy_above_hull_meV_per_atom": 2, "magnetic_order": "ferromagnetic", "kind_of_order_is_decided_in_this_method": false}, "notes_on_the_results": {"notes": ["The remaining notes are on the crystal's structure and ground state.", "The magnetic order is undecided, since the lowest states are too close to rank with confidence."]}, "run_times": {"this_property": ["Our DFT code, r²SCAN single point with Bader charges (12 atoms, 256 k-points, spin-polarised): 1.9 min on 4 vCPUs (Intel Xeon)."]}}